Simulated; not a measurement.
{"formula": "Na3ScU2N6", "space_group": "C2/m", "property": "relaxed structure and formation energy", "method": {"name": "r²SCAN", "program": "dft", "known_error": "On compounds of Pa to Cm in our tests, with or without rVV10, it missed over 50 measured formation enthalpies by 0.07 to 0.08 eV per atom and 147 volumes by 2.2% on average. Its competing phases and elements may have used any of our builds. Put on one zero, their energies agreed within 0.13 meV per atom in nine of ten, but about one magnetic run in fifty ended in another state."}, "notes": ["A learned potential took the relaxation's first steps, and DFT finished it. No distortion of lower symmetry was looked for, except any that an order of spins or orbitals brings, so the crystal may be unstable against one.", "The values with spin–orbit coupling rest on a further run, with no atom moved. All the others leave it out. With Pa to Cm we haven't tested the coupling's effect on the formation energy against measurement, and it can differ much between functionals and between programs.", "The hull is built from a list of measured and predicted phases of these elements, in the same method. Most of those were relaxed by a learned potential and then loosely by DFT, which in a few left the potential's cell as it was.", "In our tests the cohesive energies of 22 transition metals missed by 0.4 eV per atom on average, and a compound carries its elements' errors in proportion.", "In our tests the cohesive energies of Th to Cm missed by up to 1 eV per atom.", "A label such as Na1 counts that element's sites, in the structure's order.", "The formation energy is relative to bcc Na, hcp Sc (ferromagnetic in r²SCAN, unlike the real metal; the moments lower that metal by about 40 meV per Sc atom), α-U and N₂ molecules.", "Our list of phases has no other structure of this formula, so none was compared.", "In our tests against measurement, r²SCAN bound U₂N₃ too strongly, by 0.12 to 0.15 eV per atom, though it had UN's formation energy right.", "Uranium has no stable isotope, so this crystal is radioactive.", "The gap in r²SCAN is typically 20 to 30% too narrow, by our tests.", "With spin–orbit coupling a gap in r²SCAN is usually too narrow, so it needn't be nearer the real one than the gap without."], "structure": {"cell": {"a": 5.884, "b": 10.198, "c": 5.927, "beta": 109.3}, "sites": [["Na", "2a", 0, 0, 0], ["Na", "4g", 0, 0.3381, 0], ["Sc", "2d", 0, 0.5, 0.5], ["U", "4h", 0, 0.1668, 0.5], ["N", "4i", 0.2166, 0, 0.6869], ["N", "8j", 0.235, 0.3272, 0.6856]], "relaxed_in": "r²SCAN", "before_relaxation": {"source": "a calculated one from the Alexandria database", "space_group": "C2/m", "cell": {"a": 5.915, "b": 10.25, "c": 5.984, "beta": 109.23}, "sites": [["Na", "2a", 0, 0, 0], ["Na", "4g", 0, 0.3379, 0], ["Sc", "2d", 0, 0.5, 0.5], ["U", "4h", 0, 0.1668, 0.5], ["N", "4i", 0.2154, 0, 0.6853], ["N", "8j", 0.2348, 0.3269, 0.6839]]}}, "values": {"formation_energy_eV_per_atom": -1.286, "energy_above_hull_meV_per_atom": 0, "cohesive_energy_eV_per_atom": 5.2, "band_gap_eV": 1.39, "gap_is_direct": false, "least_direct_gap_eV": 1.52, "density_g_per_cm3": 6.67, "volume_Å3_per_atom": 13.99, "magnetic_order": "none", "formation_energy_with_spin_orbit_eV_per_atom": -1.324, "band_gap_with_spin_orbit_eV": 1.17, "least_direct_gap_with_spin_orbit_eV": 1.22, "dimensions_of_bonding": 3, "is_polar": false, "nearest_neighbours_Å": {"U–N": 2.19, "Sc–N": 2.29, "Na–N": 2.58}, "neighbours": {"Na1": "6 N (2 at 2.58 and 4 at 2.66 Å) [NaN₆ octahedron, angles 79 to 101°]", "Na2": "6 N (2 at 2.61, 2 at 2.63 and 2 at 2.66 Å) [NaN₆ octahedron, angles 78 to 102°]", "Sc": "6 N at 2.29 Å, 6 Na (4 at 3.39 and 2 at 3.42 Å) and 6 U at 3.40 Å [ScN₆ octahedron, angles 79 to 101°]", "U": "6 N at 2.19 Å, 3 U at 3.40 Å, 3 Sc at 3.40 Å and 6 Na (4 at 3.42 and 2 at 3.44 Å) [UN₆ octahedron, angles 78 to 99°]", "N1": "2 U at 2.19 Å, 1 Sc at 2.29 Å and 3 Na (1 at 2.58 and 2 at 2.63 Å)", "N2": "2 U at 2.19 Å, 1 Sc at 2.29 Å and 3 Na (1 at 2.61 and 2 at 2.66 Å)"}, "shortest_distances_of_other_pairs_Å": {"Na–Na": 3.3}, "lowest_mixture_of_other_formulas": [{"formula": "NaUN2", "space_group": "R-3m", "share_of_atoms": 0.667, "formation_energy_eV_per_atom": -1.274, "structure_is_from": "Alexandria"}, {"formula": "ScN", "space_group": "Fm-3m", "share_of_atoms": 0.167, "formation_energy_eV_per_atom": -2.18, "structure_is_from": "the Materials Project"}, {"formula": "NaN2", "space_group": "P4/mmm", "share_of_atoms": 0.125, "formation_energy_eV_per_atom": -0.142, "structure_is_from": "OQMD"}, {"formula": "Na", "share_of_atoms": 0.042}], "energy_above_that_mixture_meV_per_atom": -55}, "notes_on_the_results": {"notes": ["Through its 6 N, each Na shares edges with 6 Na, 2 Sc and 4 U, and corners with 2 Sc and 4 U. Through its 6 N, Sc shares edges with 6 Na and 6 U, and corners with 6 Na. Through its 6 N, U shares edges with 6 Na, 3 Sc and 3 U, and corners with 6 Na.", "The relaxed crystal is itself among the listed phases, one from Alexandria.", "No moments survive from a start with parallel spins.", "The band gap is indirect, from the zone-boundary point k = (0.5, 0.5, 0) to the zone-boundary point k = (0, 0, 0.5). The least direct gap lies at the zone-boundary point k = (0, 1, 0.5). Here k is in the reciprocal axes of the conventional cell."]}, "run_times": {"relaxation_and_ground_state": ["The learned potential PET-OMat, first guess at the structure, which DFT may not use (12 atoms): 8 s on 4 vCPUs (AMD EPYC).", "r²SCAN single point, 3 runs (12 atoms): from 12 s (36 k-points) to 37 s (294 k-points) on 4 vCPUs (Intel Xeon), summing to 68 s.", "r²SCAN relaxation (12 atoms, 4×4×4 k-mesh, 6 steps): 89 s on 4 vCPUs (Intel Xeon).", "r²SCAN single point with band energies, 2 runs (12 atoms, 4×4×4 k-mesh): 20 s (bands at 29 k-points) and 26 s (bands at 95 k-points) on 4 vCPUs (Intel Xeon).", "r²SCAN+SOC single point with band energies, 2 runs (12 atoms, 36 k-points): 7 s (with a search for the band edges over many further k-points) and 10 s (bands at 11 k-points) on 16 vCPUs.", "Together these used 19 vCPU-minutes."]}}